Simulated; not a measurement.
{"formula": "MgInVCl6", "space_group": "C2", "property": "electric field gradients and quadrupole couplings", "method": {"name": "r²SCAN+U+rVV10 (U = 1 eV on V)", "program": "dft", "known_error": "In our tests on 74 crystals, none a known magnet or with a U, 83 quadrupole couplings lay typically 10% from the measured ones, but small ones can be far off, and in four salts with nearly degenerate d orbitals Fe's Mössbauer splittings were mostly 1.6 to 3 times too large."}, "notes": ["The gradients are for atoms at rest. Vzz is the tensor's principal value of largest size. A coupling is the size of eQVzz/h, for the isotope's tabulated quadrupole moment Q (Stone, IAEA, INDC(NDS)-0833, 2021). A site's number counts its element's sites in the structure's order.", "Spin–orbit coupling is left out, which can move the gradients at and beside In. In our tests it moved some heavy elements' by next to nothing, and Bi's in Bi₂Se₃ by over half.", "The gradients are those of the magnetic state, whose order, uneven filling of the orbitals or slight distortion can give a site a gradient or an asymmetry that the structure's symmetry forbids. Where it makes a site's atoms differ, the largest is given. An NQR line leaves out the hyperfine field of that order, which would split it.", "The remaining notes are on the crystal's structure and ground state.", "In our tests on five chlorides and bromides, the gap in r²SCAN with a U was up to 1.5 eV too narrow.", "r²SCAN+U+rVV10 can choose the wrong magnetic order, or give one to a crystal that really has none.", "With a U, an order of the d orbitals can distort a crystal far more than it really does."], "caution": "Some of these results are doubtful; see the notes after them.", "structure": {"cell": {"a": 6.367, "b": 10.983, "c": 6.761, "beta": 90.81}, "sites": [["Mg", "2a", 0, 0, 0], ["In", "2b", 0, 0.3315, 0.5], ["V", "2a", 0, 0.6644, 0], ["Cl", "4c", 0.1247, 0.8274, 0.2082], ["Cl", "4c", 0.1798, 0.5227, 0.2069], ["Cl", "4c", 0.1943, 0.1507, 0.2057]], "relaxed_in": "r²SCAN+U+rVV10 (U = 1 eV on V)", "starting_structure": "a calculated one from the Alexandria database"}, "values": {"sites": {"Mg": {"Vzz_1e21_V_per_m2": 0.2, "asymmetry": 0.51, "isotope": "25Mg", "quadrupole_coupling_size_MHz": 0.986, "highest_NQR_line_MHz": 0.283}, "In": {"Vzz_1e21_V_per_m2": -2.13, "asymmetry": 0.28, "isotope": "115In", "quadrupole_coupling_size_MHz": 39.7, "highest_NQR_line_MHz": 6.58}, "V": {"Vzz_1e21_V_per_m2": 6.33, "asymmetry": 0.9, "isotope": "51V", "quadrupole_coupling_size_MHz": 7.96, "highest_NQR_line_MHz": 1.56}, "Cl1": {"Vzz_1e21_V_per_m2": -8.22, "asymmetry": 0.93, "Vzz_axis": "at 87° to its shortest bond (to V)", "isotope": "35Cl", "quadrupole_coupling_size_MHz": 16.2, "highest_NQR_line_MHz": 9.23}, "Cl2": {"Vzz_1e21_V_per_m2": 7.19, "asymmetry": 0.91, "Vzz_axis": "towards a neighbouring V", "isotope": "35Cl", "quadrupole_coupling_size_MHz": 14.2, "highest_NQR_line_MHz": 8.02}, "Cl3": {"Vzz_1e21_V_per_m2": -7.57, "asymmetry": 0.97, "isotope": "35Cl", "quadrupole_coupling_size_MHz": 15.0, "highest_NQR_line_MHz": 8.58}}}, "ground_state": {"method": "r²SCAN+U+rVV10", "program": "dft", "energy_above_hull_meV_per_atom": 97, "magnetic_order": "ferromagnetic", "kind_of_order_is_decided_in_this_method": false}, "notes_on_the_results": {"notes": ["By Löwdin's projections, Cl1's p orbital along the axis of Vzz holds 1.95 electrons, and the two across it 1.80 each on average; Cl2's p orbital along the axis of Vzz holds 1.75 electrons, and the two across it 1.90 each on average; Cl3's p orbital along the axis of Vzz holds 1.94 electrons, and the two across it 1.81 each on average. These counts move charge from anions to cations, so they compare only between sites with like neighbours, and to about 0.03 electron. In our tests an imbalance of under 0.2 electron followed the gradient poorly.", "Where the asymmetry is near 1, Vzz's sign and axis say little.", "The remaining notes are on the crystal's structure and ground state.", "The crystal's relaxation began in space group P312 with 9 atoms in the primitive cell, and didn't keep that symmetry.", "The magnetic order is undecided, since the lowest states are too close to rank with confidence.", "The gap depends on the order: in r²SCAN+U+rVV10 and on the same k-points, another state, with opposed spins and no net moment, has a gap that is 0.09 eV wider.", "The electrons with a U may settle in several states, and this is the lowest that a search found in this cell."]}, "run_times": {"this_property": ["r²SCAN+U+rVV10 single point with electric field gradients (9 atoms, 192 k-points, spin-polarised): 57 s on 16 vCPUs (Intel Xeon).", "r²SCAN+U+rVV10 single point (9 atoms, 192 k-points, spin-polarised): 44 s on 16 vCPUs (Intel Xeon).", "Together these used 27 vCPU-minutes."]}}